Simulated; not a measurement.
{"formula": "K2CdZn2O4", "space_group": "C2/m", "property": "band gap", "method": {"name": "HSE06, without phonons or spin–orbit coupling, but for the values that name the coupling", "program": "dft", "known_error": "In our tests on 31 oxides and halides of Zn, Cd, Ga, In, Ge, Sn or Sb, HSE06's gap was nearly always narrower than the measured one, by 0.55 eV on average."}, "structure": {"cell": {"a": 13.612, "b": 3.356, "c": 6.236, "beta": 108.03}, "sites": [["K", "4i", 0.1235, 0, 0.5292], ["Cd", "2a", 0, 0, 0], ["Zn", "4i", 0.3278, 0, 1.0002], ["O", "4i", 0.217, 0, 0.1718], ["O", "4i", 0.4663, 0, 0.2117]], "relaxed_in": "r²SCAN", "starting_structure": "a calculated one from the Alexandria database"}, "values": {"band_gap_eV": 2.58, "gap_type": "direct", "valence_top_at": "Γ", "conduction_bottom_at": "Γ", "least_direct_gap_eV": 2.58, "band_gap_with_spin_orbit_eV": 2.58}, "ground_state": {"method": "r²SCAN", "program": "dft", "energy_above_hull_meV_per_atom": 23, "band_gap_eV": 1.64, "magnetic_order": "none"}, "notes_on_the_results": {"notes": ["Spin–orbit coupling doesn't change the gap in r²SCAN on this structure, and so is taken not to change HSE06's."]}, "run_times": {"this_property": ["HSE06 single point with band energies (9 atoms, 80 k-points, bands at 4 k-points): 16 s on 16 vCPUs (Intel Xeon).", "r²SCAN+SOC single point with band energies (9 atoms, 80 k-points, with a search for the band edges over many further k-points): 19 s on 16 vCPUs (Intel Xeon).", "Together these used 9.3 vCPU-minutes.", "Of these, the runs added for a study of the band edges with spin–orbit coupling (methods run: r²SCAN+SOC) used 5.1 vCPU-minutes.", "A calculation may also rest on runs that weren't added for it."]}}